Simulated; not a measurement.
{"material": "RhIn on AlP(001)", "family": "metallic compounds on III–V and II–VI semiconductors", "design": {"semiconductor": "AlP", "face": "(001)", "contact": "RhIn"}, "name": "RhIn on AlP(001)", "semiconductor": "AlP", "semiconductor_face": "(001)", "contact": "RhIn", "contact_structure": "relaxed from COD 1539275", "contact_space_group": "Pm-3m", "spin": "none, so any magnetic order is left out", "terminating_element": null, "segregated_element": null, "method": "Periodic cells of alternating semiconductor and contact, each with two interfaces and its own orientation of the contact, which takes the strain. The learned potential PET-MAD chose each cell's endings and arrangement. Our DFT code then relaxed all but the semiconductor's middle in r²SCAN (PAW, 480 eV). A barrier joins r²SCAN's Fermi level to the bulk's HSE06 band edges through the electrostatic potential in that middle, with spin–orbit coupling in the valence edge. It and the interface energy are means of the cell's two interfaces. The interface energy is against the bulk semiconductor and the strained contact, whose strain energy is the learned potential's, at the chemical potentials given, which are in the middle of any range that is left free, and against the pure element for any added atoms. That with no reservoir has each cell at the potentials that favour it least, of those that the two crystals allow. A relaxation has settled once its forces are under 0.12 eV/Å and the next step promises under 0.03 eV, or once they are under 0.35 eV/Å and two steps have gained under 0.03 eV.", "check_against_measurements": {"summary": "This method failed its comparison with measurements on such contacts. Against 47 published barriers of cleanly laid contacts on III–V crystals, nearly all pure metals and two on an antimony-covered face, it was 0.30 eV off (root mean square), and 0.19 eV too low on average. The difference between two contacts on one crystal was 0.22 eV off, which is worse than the 0.17 eV of predicting none, though the difference between two semiconductors under one metal did beat that. These compounds, the ordered alloys and interface energies are unchecked. So these values are this method's, and aren't known to be a real contact's.", "properties": {}}, "notes": ["every interface is clean and at 0 K; the search lets the outer 3 to 4 Å of each crystal mix, which for a reactive metal can take up most or all of the contact, as that may be only 11 Å thick", "the search is short and can miss the lowest arrangement, and the barriers have no image lowering or band bending", "the k-mesh is shifted to leave out the zone's centre, so states at a band's very edge aren't sampled; a negative barrier means that the Fermi level lies in the band, and its size is rough", "VASP supplied the band edges' small steps from the k-mesh to the true extrema, and the spin–orbit shift"], "caution": "Some of these results are doubtful; see the notes after them.", "electron_barrier_eV": 0.87, "hole_barrier_eV": 1.39, "hse06_band_gap_eV": 2.26, "interface_energy_J_per_m2": 0.79, "interface_energy_with_no_reservoir_J_per_m2": 1.48, "values_are": "means over the cells", "cells_without_a_result": 0, "barrier_standard_error_eV": 0.15, "barrier_standard_error_is": "from the difference between a cell's two interfaces", "chemical_potentials_against_the_elements_eV": {"Al": -0.75, "P": -0.75, "Rh": -0.52, "In": -0.52}, "cells": [{"contact_face": "(111)", "contact_strains_percent": [2.5, -1.4], "area_angstrom2": 89.8, "formula": "Al53In29P48Rh36", "electron_barrier_eV": 0.89, "hole_barrier_eV": 1.37, "interface_energy_J_per_m2": 0.71, "rough_electron_barriers_at_the_semiconductors_upper_and_lower_faces_from_the_field_in_its_middle_eV": [0.97, 0.81], "k_mesh": [4, 2, 1], "largest_force_eV_per_angstrom": 0.07, "relaxation_settled": true, "thickest_mixed_layer_angstrom": 1.8, "contact_atoms": 65, "contact_atoms_over_3.6_angstrom_from_the_semiconductors": 31, "structure_from_the_learned_potential": {"lattice_angstrom": [[-7.738, 0.0, 0.0], [-3.869, -11.608, 0.0], [-1.594, -0.398, 34.484]], "species": ["In", "In", "In", "In", "In", "Rh", "Rh", "Rh", "Rh", "Rh", "In", "In", "In", "In", "In", "Rh", "Rh", "Rh", "Rh", "Rh", "Al", "Al", "Al", "Al", "Al", "Rh", "P", "P", "P", "P", "P", "P", "Al", "Al", "Al", "Al", "Al", "Al", "P", "P", "P", "P", "P", "P", "Al", "Al", "Al", "Al", "Al", "Al", "P", "P", "P", "P", "P", "P", "Al", "Al", "Al", "Al", "Al", "Al", "P", "P", "P", "P", "P", "P", "Al", "Al", "Al", "Al", "Al", "Al", "P", "P", "P", "P", "P", "P", "Al", "Al", "Al", "Al", "Al", "Al", "P", "P", "P", "P", "P", "P", "Al", "Al", "Al", "Al", "Al", "Al", "P", "P", "P", "P", "P", "P", "Al", "Al", "Al", "Al", "Al", "Al", "P", "P", "P", "P", "P", "P", "Al", "Al", "Al", "Al", "Rh", "Al", "Rh", "Rh", "Rh", "Rh", "In", "In", "In", "In", "Al", "Rh", "Rh", "Rh", "Rh", "Rh", "In", "In", "In", "In", "In", "Rh", "Rh", "Rh", "Rh", "Rh", "In", "In", "In", "In", "In", "Rh", "Rh", "Rh", "Rh", "Rh", "In", "In", "In", "In", "In", "Rh", "Rh", "Rh", "Rh", "Rh"], "cartesian_positions_angstrom": [[-7.42, -9.949, -15.263], [-7.414, -5.318, -15.269], [-3.544, -2.999, -15.189], [-3.525, -7.632, -15.243], [-7.417, -0.668, -15.169], [-4.798, -5.333, -14.352], [-4.816, -9.917, -14.334], [-8.678, -3.026, -14.24], [-4.837, -0.635, -14.188], [-8.681, -7.639, -14.23], [-9.986, -9.912, -13.363], [-2.214, -5.384, -13.361], [-6.019, -7.582, -13.342], [-6.099, -2.873, -13.27], [-2.222, -0.72, -13.33], [-7.228, -5.217, -12.54], [-7.326, -9.833, -12.558], [-3.43, -3.125, -12.409], [-7.347, -0.521, -12.328], [-3.364, -7.644, -12.23], [-4.821, -5.109, -11.896], [-4.816, -9.984, -11.883], [-8.702, -3.357, -11.73], [-8.548, -7.713, -11.725], [-4.797, -0.372, -11.7], [-6.14, -11.67, -10.679], [-3.896, -2.131, -10.344], [-7.756, -5.909, -10.361], [-7.87, -1.67, -10.337], [-7.733, -9.806, -10.294], [-3.824, -6.437, -10.144], [-3.771, -8.713, -10.141], [-5.885, -1.95, -9.005], [-5.782, -9.613, -8.971], [-9.61, -5.812, -8.907], [-5.894, -5.965, -8.886], [-2.015, -1.886, -8.864], [-9.637, -9.616, -8.899], [-5.808, -11.546, -7.522], [-5.831, -3.912, -7.627], [-5.829, -0.005, -7.596], [-1.95, -3.864, -7.559], [-9.577, -7.717, -7.48], [-5.811, -7.791, -7.441], [-7.709, -7.743, -6.087], [-7.738, -3.878, -6.175], [-3.827, -7.74, -6.15], [-3.905, -3.873, -6.183], [-3.893, 0.018, -6.171], [0.003, 0.002, -6.158], [-7.738, -5.804, -4.788], [-7.738, -1.935, -4.788], [-3.869, -5.804, -4.788], [-3.869, -1.935, -4.788], [-7.738, -9.673, -4.788], [-3.869, -9.673, -4.788], [-5.804, -9.673, -3.42], [-5.804, -5.804, -3.42], [-9.673, -9.673, -3.42], [-1.935, -5.804, -3.42], [-1.935, -1.935, -3.42], [-5.804, -1.935, -3.42], [-5.804, -7.738, -2.052], [-5.804, -3.869, -2.052], [-9.673, -7.738, -2.052], [-1.935, -3.869, -2.052], [-1.935, 0.0, -2.052], [-5.804, 0.0, -2.052], [-3.869, -11.608, -0.684], [-3.869, -7.738, -0.684], [-7.738, -11.608, -0.684], [-7.738, -7.738, -0.684], [-7.738, -3.869, -0.684], [-3.869, -3.869, -0.684], [-3.869, -9.673, 0.684], [-3.869, -5.804, 0.684], [-7.738, -9.673, 0.684], [-7.738, -5.804, 0.684], [-7.738, -1.935, 0.684], [-3.869, -1.935, 0.684], [-5.804, -1.935, 2.052], [-9.673, -9.673, 2.052], [-1.935, -1.935, 2.052], [-5.804, -9.673, 2.052], [-5.804, -5.804, 2.052], [-1.935, -5.804, 2.052], [-9.673, -11.608, 3.42], [-9.673, -7.738, 3.42], [-5.804, -11.608, 3.42], [-5.804, -7.738, 3.42], [-5.804, -3.869, 3.42], [-1.935, -3.869, 3.42], [-3.869, -3.869, 4.788], [-7.738, -11.608, 4.788], [-7.738, -3.869, 4.788], [-3.869, -11.608, 4.788], [-3.869, -7.738, 4.788], [-7.738, -7.738, 4.788], [-3.838, -1.928, 6.166], [-7.719, -9.669, 6.169], [-7.691, -1.934, 6.162], [-3.87, -9.68, 6.192], [-3.947, -5.799, 6.159], [-7.72, -5.813, 6.128], [-9.68, -5.831, 7.404], [-1.886, -2.038, 7.514], [-9.641, -9.572, 7.547], [-5.758, -1.854, 7.551], [-5.811, -9.773, 7.588], [-5.872, -5.86, 7.61], [-5.872, -3.781, 8.88], [-1.974, -0.203, 8.954], [-5.905, -7.854, 8.933], [-1.914, -4.038, 8.885], [-9.637, -11.439, 8.94], [-9.957, -7.592, 8.938], [-3.859, -4.964, 10.011], [-3.815, -10.764, 10.223], [-7.918, -8.139, 10.206], [-7.819, -3.264, 10.266], [-4.072, -7.343, 10.266], [-3.942, -0.911, 10.354], [-9.265, -6.074, 10.838], [-9.063, -10.313, 11.081], [-5.22, -3.234, 11.097], [-1.333, -1.05, 11.13], [-6.56, -5.747, 11.7], [-2.646, -3.318, 11.935], [-6.503, -10.306, 11.869], [-6.519, -1.046, 12.014], [-10.301, -8.11, 12.04], [-3.948, -5.675, 12.65], [-3.922, -10.205, 12.649], [-7.843, -3.402, 12.742], [-7.88, -8.058, 12.718], [-3.95, -1.078, 12.869], [-5.22, -7.975, 13.538], [-9.12, -5.718, 13.631], [-5.228, -3.422, 13.789], [-9.094, -10.363, 13.774], [-1.329, -1.036, 13.816], [-6.472, -1.082, 14.777], [-6.483, -10.304, 14.641], [-2.677, -8.024, 14.58], [-6.535, -5.748, 14.56], [-2.613, -3.401, 14.717], [-3.902, -10.341, 15.531], [-7.793, -8.025, 15.523], [-3.926, -5.721, 15.495], [-7.768, -3.412, 15.581], [-3.884, -1.069, 15.623], [-5.173, -3.407, 16.535], [-1.299, -1.076, 16.543], [-9.048, -10.345, 16.502], [-5.19, -8.028, 16.424], [-9.071, -5.731, 16.443], [-6.45, -1.073, 17.485], [-6.451, -10.347, 17.386], [-2.595, -8.034, 17.396], [-6.465, -5.719, 17.355], [-2.58, -3.406, 17.452], [-3.871, -5.737, 18.281], [-7.724, -3.386, 18.355], [-3.85, -1.082, 18.376], [-3.873, -10.346, 18.296], [-7.724, -8.025, 18.305]]}, "structure_relaxed_in_r2scan": {"lattice_angstrom": [[-7.738, 0.0, 0.0], [-3.869, -11.608, 0.0], [-1.552, -0.406, 34.498]], "species": ["In", "In", "In", "In", "In", "Rh", "Rh", "Rh", "Rh", "Rh", "In", "In", "In", "In", "In", "Rh", "Rh", "Rh", "Rh", "Rh", "Al", "Al", "Al", "Al", "Al", "Rh", "P", "P", "P", "P", "P", "P", "Al", "Al", "Al", "Al", "Al", "Al", "P", "P", "P", "P", "P", "P", "Al", "Al", "Al", "Al", "Al", "Al", "P", "P", "P", "P", "P", "P", "Al", "Al", "Al", "Al", "Al", "Al", "P", "P", "P", "P", "P", "P", "Al", "Al", "Al", "Al", "Al", "Al", "P", "P", "P", "P", "P", "P", "Al", "Al", "Al", "Al", "Al", "Al", "P", "P", "P", "P", "P", "P", "Al", "Al", "Al", "Al", "Al", "Al", "P", "P", "P", "P", "P", "P", "Al", "Al", "Al", "Al", "Al", "Al", "P", "P", "P", "P", "P", "P", "Al", "Al", "Al", "Al", "Rh", "Al", "Rh", "Rh", "Rh", "Rh", "In", "In", "In", "In", "Al", "Rh", "Rh", "Rh", "Rh", "Rh", "In", "In", "In", "In", "In", "Rh", "Rh", "Rh", "Rh", "Rh", "In", "In", "In", "In", "In", "Rh", "Rh", "Rh", "Rh", "Rh", "In", "In", "In", "In", "In", "Rh", "Rh", "Rh", "Rh", "Rh"], "cartesian_positions_angstrom": [[-7.433, -9.944, -15.274], [-7.434, -5.32, -15.285], [-3.56, -2.986, -15.192], [-3.541, -7.62, -15.232], [-7.428, -0.669, -15.164], [-4.827, -5.305, -14.408], [-4.828, -9.914, -14.374], [-8.688, -3.051, -14.263], [-4.853, -0.616, -14.213], [-8.692, -7.641, -14.258], [-9.986, -9.897, -13.366], [-2.215, -5.401, -13.372], [-5.995, -7.575, -13.359], [-6.085, -2.873, -13.279], [-2.221, -0.721, -13.369], [-7.215, -5.223, -12.563], [-7.303, -9.8, -12.589], [-3.409, -3.151, -12.422], [-7.306, -0.53, -12.349], [-3.323, -7.644, -12.184], [-4.787, -5.152, -11.933], [-4.799, -9.992, -11.913], [-8.68, -3.362, -11.741], [-8.521, -7.71, -11.722], [-4.797, -0.334, -11.698], [-6.137, -11.715, -10.781], [-3.897, -2.123, -10.361], [-7.741, -5.907, -10.355], [-7.874, -1.664, -10.337], [-7.727, -9.846, -10.306], [-3.827, -6.434, -10.125], [-3.787, -8.745, -10.123], [-5.887, -1.954, -9.008], [-5.778, -9.658, -8.959], [-9.605, -5.8, -8.905], [-5.886, -5.959, -8.867], [-2.019, -1.857, -8.863], [-9.627, -9.618, -8.899], [-5.795, -11.556, -7.482], [-5.83, -3.91, -7.617], [-5.828, -0.006, -7.597], [-1.957, -3.849, -7.565], [-9.584, -7.714, -7.485], [-5.818, -7.808, -7.445], [-7.714, -7.743, -6.096], [-7.744, -3.876, -6.184], [-3.831, -7.74, -6.156], [-3.901, -3.87, -6.188], [-3.894, 0.017, -6.171], [0.015, 0.002, -6.15], [-7.738, -5.804, -4.788], [-7.738, -1.935, -4.788], [-3.869, -5.804, -4.788], [-3.869, -1.935, -4.788], [-7.738, -9.673, -4.788], [-3.869, -9.673, -4.788], [-5.804, -9.673, -3.42], [-5.804, -5.804, -3.42], [-9.673, -9.673, -3.42], [-1.935, -5.804, -3.42], [-1.935, -1.935, -3.42], [-5.804, -1.935, -3.42], [-5.804, -7.738, -2.052], [-5.804, -3.869, -2.052], [-9.673, -7.738, -2.052], [-1.935, -3.869, -2.052], [-1.935, 0.0, -2.052], [-5.804, 0.0, -2.052], [-3.869, -11.608, -0.684], [-3.869, -7.738, -0.684], [-7.738, -11.608, -0.684], [-7.738, -7.738, -0.684], [-7.738, -3.869, -0.684], [-3.869, -3.869, -0.684], [-3.869, -9.673, 0.684], [-3.869, -5.804, 0.684], [-7.738, -9.673, 0.684], [-7.738, -5.804, 0.684], [-7.738, -1.935, 0.684], [-3.869, -1.935, 0.684], [-5.804, -1.935, 2.052], [-9.673, -9.673, 2.052], [-1.935, -1.935, 2.052], [-5.804, -9.673, 2.052], [-5.804, -5.804, 2.052], [-1.935, -5.804, 2.052], [-9.673, -11.608, 3.42], [-9.673, -7.738, 3.42], [-5.804, -11.608, 3.42], [-5.804, -7.738, 3.42], [-5.804, -3.869, 3.42], [-1.935, -3.869, 3.42], [-3.869, -3.869, 4.788], [-7.738, -11.608, 4.788], [-7.738, -3.869, 4.788], [-3.869, -11.608, 4.788], [-3.869, -7.738, 4.788], [-7.738, -7.738, 4.788], [-3.859, -1.926, 6.163], [-7.717, -9.669, 6.165], [-7.7, -1.931, 6.16], [-3.867, -9.674, 6.186], [-3.947, -5.8, 6.148], [-7.71, -5.812, 6.128], [-9.678, -5.806, 7.383], [-1.904, -2.018, 7.503], [-9.638, -9.551, 7.536], [-5.777, -1.847, 7.564], [-5.805, -9.772, 7.586], [-5.854, -5.864, 7.622], [-5.896, -3.786, 8.904], [-1.98, -0.197, 8.973], [-5.958, -7.865, 8.936], [-1.932, -3.996, 8.844], [-9.64, -11.415, 8.932], [-9.974, -7.556, 8.91], [-3.856, -4.923, 9.994], [-3.804, -10.83, 10.241], [-7.951, -8.201, 10.246], [-7.838, -3.305, 10.283], [-4.099, -7.302, 10.222], [-3.929, -0.894, 10.367], [-9.306, -6.156, 10.856], [-9.042, -10.341, 11.145], [-5.162, -3.191, 11.135], [-1.301, -1.083, 11.192], [-6.574, -5.769, 11.699], [-2.62, -3.341, 11.944], [-6.484, -10.318, 11.884], [-6.503, -1.073, 12.031], [-10.324, -8.148, 12.03], [-3.96, -5.705, 12.637], [-3.918, -10.231, 12.688], [-7.829, -3.409, 12.782], [-7.878, -8.091, 12.778], [-3.935, -1.1, 12.914], [-5.219, -7.985, 13.542], [-9.123, -5.735, 13.62], [-5.217, -3.44, 13.796], [-9.091, -10.374, 13.798], [-1.318, -1.045, 13.843], [-6.457, -1.077, 14.785], [-6.476, -10.316, 14.652], [-2.682, -8.026, 14.589], [-6.529, -5.748, 14.556], [-2.603, -3.398, 14.722], [-3.897, -10.336, 15.547], [-7.782, -8.024, 15.536], [-3.92, -5.723, 15.49], [-7.754, -3.41, 15.588], [-3.868, -1.068, 15.647], [-5.158, -3.407, 16.533], [-1.282, -1.064, 16.563], [-9.036, -10.331, 16.511], [-5.187, -8.026, 16.443], [-9.067, -5.728, 16.436], [-6.432, -1.069, 17.492], [-6.437, -10.348, 17.394], [-2.583, -8.029, 17.397], [-6.453, -5.713, 17.345], [-2.563, -3.404, 17.454], [-3.856, -5.734, 18.278], [-7.711, -3.38, 18.355], [-3.829, -1.098, 18.394], [-3.855, -10.333, 18.306], [-7.705, -8.017, 18.307]]}}, {"contact_face": "(100)", "contact_strains_percent": [-4.5, -4.5], "area_angstrom2": 74.9, "formula": "Al41In32P43Rh42", "electron_barrier_eV": 0.85, "hole_barrier_eV": 1.41, "interface_energy_J_per_m2": 0.88, "rough_electron_barriers_at_the_semiconductors_upper_and_lower_faces_from_the_field_in_its_middle_eV": [1.14, 0.55], "depth_of_the_deepest_atom_whose_bonding_differs_from_the_bulks_angstrom": 5.4, "k_mesh": [4, 4, 1], "largest_force_eV_per_angstrom": 0.119, "relaxation_settled": true, "thickest_mixed_layer_angstrom": 2.3, "contact_atoms": 74, "contact_atoms_over_3.6_angstrom_from_the_semiconductors": 44, "structure_from_the_learned_potential": {"lattice_angstrom": [[3.869, 7.738, 0.0], [-7.738, 3.869, 0.0], [-3.482, 0.865, 38.135]], "species": ["In", "In", "In", "In", "In", "In", "In", "In", "Rh", "Rh", "Rh", "Rh", "Rh", "Rh", "P", "Rh", "P", "Rh", "P", "P", "P", "Rh", "Al", "Al", "Rh", "Al", "Al", "Al", "P", "P", "P", "P", "P", "Al", "Al", "Al", "Al", "Al", "P", "P", "P", "P", "P", "Al", "Al", "Al", "Al", "Al", "P", "P", "P", "P", "P", "Al", "Al", "Al", "Al", "Al", "P", "P", "P", "P", "P", "Al", "Al", "Al", "Al", "Al", "P", "P", "P", "P", "P", "Al", "Al", "Al", "Al", "Al", "P", "P", "P", "P", "P", "Al", "Al", "Al", "Al", "Al", "P", "P", "P", "P", "P", "Al", "Al", "Al", "Al", "Al", "Al", "P", "P", "P", "Rh", "Rh", "Rh", "Rh", "Rh", "Rh", "Rh", "Rh", "In", "In", "In", "In", "In", "In", "In", "In", "Rh", "Rh", "Rh", "Rh", "Rh", "Rh", "Rh", "Rh", "In", "In", "In", "In", "In", "In", "In", "In", "Rh", "Rh", "Rh", "Rh", "Rh", "Rh", "Rh", "Rh", "In", "In", "In", "In", "In", "In", "In", "In", "Rh", "Rh", "Rh", "Rh", "Rh", "Rh", "Rh", "Rh"], "cartesian_positions_angstrom": [[-1.631, 4.537, -13.673], [-0.685, 1.606, -13.569], [-3.542, 10.373, -13.524], [-5.539, 6.511, -13.493], [0.32, 8.405, -13.453], [-2.581, 7.469, -13.494], [-4.478, 3.585, -13.408], [1.287, 5.532, -13.296], [0.008, 3.456, -11.704], [-1.631, 9.52, -11.556], [-6.386, 4.601, -11.642], [2.565, 7.336, -11.388], [-2.565, 2.298, -11.364], [-5.253, 8.211, -11.018], [-1.812, 4.729, -11.042], [-2.707, 6.919, -10.886], [-4.741, 5.973, -10.806], [0.028, 6.145, -10.678], [-3.664, 9.698, -10.547], [-0.479, 1.608, -10.519], [-0.014, 8.386, -10.395], [-3.436, 4.486, -9.506], [-1.704, 9.61, -9.004], [1.751, 5.807, -9.04], [-7.69, 3.831, -8.94], [-2.295, 1.893, -8.868], [-6.022, 5.836, -8.87], [-1.517, 5.902, -8.781], [-5.595, 3.826, -7.657], [-1.934, 3.836, -7.526], [1.879, 7.688, -7.499], [1.882, 3.904, -7.537], [-1.968, 7.796, -7.484], [-0.047, 7.745, -6.116], [-3.8, 3.874, -6.099], [-3.918, 7.738, -6.161], [0.01, -0.005, -6.2], [0.011, 3.869, -6.139], [0.0, 9.673, -4.788], [-3.869, 5.804, -4.788], [-3.869, 9.673, -4.788], [0.0, 1.935, -4.788], [0.0, 5.804, -4.788], [1.935, 5.804, -3.42], [-1.935, 1.935, -3.42], [-1.935, 5.804, -3.42], [-1.935, 9.673, -3.42], [-5.804, 5.804, -3.42], [1.935, 7.738, -2.052], [-1.935, 3.869, -2.052], [-1.935, 7.738, -2.052], [-5.804, 3.869, -2.052], [1.935, 3.869, -2.052], [-3.869, 7.738, -0.684], [0.0, 0.0, -0.684], [0.0, 3.869, -0.684], [0.0, 7.738, -0.684], [-3.869, 3.869, -0.684], [-3.869, 9.673, 0.684], [0.0, 1.935, 0.684], [0.0, 5.804, 0.684], [-3.869, 1.935, 0.684], [-3.869, 5.804, 0.684], [-1.935, 5.804, 2.052], [-1.935, 9.673, 2.052], [-5.804, 5.804, 2.052], [1.935, 5.804, 2.052], [-1.935, 1.935, 2.052], [-1.935, 7.738, 3.42], [-5.804, 3.869, 3.42], [1.935, 3.869, 3.42], [1.935, 7.738, 3.42], [-1.935, 3.869, 3.42], [0.0, 3.869, 4.788], [0.0, 7.738, 4.788], [-3.869, 3.869, 4.788], [-3.869, 7.738, 4.788], [0.0, 0.0, 4.788], [0.038, 5.816, 6.146], [-3.921, 1.93, 6.174], [-3.842, 5.81, 6.206], [-3.832, 9.662, 6.137], [-0.048, 1.932, 6.134], [-5.862, 5.773, 7.492], [1.997, 5.884, 7.497], [-1.984, 1.888, 7.522], [-1.843, 5.816, 7.574], [-1.967, 9.612, 7.611], [1.919, 3.927, 8.769], [-1.9, 3.834, 8.838], [-6.073, 3.87, 8.864], [1.966, 7.752, 8.953], [-1.663, 7.668, 9.034], [-3.988, 3.844, 9.875], [-3.799, 7.427, 9.877], [-0.165, 0.43, 10.648], [0.672, 7.331, 10.918], [1.442, 4.428, 11.031], [-1.145, 3.513, 11.078], [-3.526, 9.449, 11.19], [-4.759, 5.602, 11.374], [-3.998, 2.076, 11.432], [-1.641, 8.104, 11.53], [0.857, 2.23, 12.169], [-5.99, 3.134, 12.334], [-1.991, 1.515, 12.337], [-4.322, 7.566, 12.416], [-3.26, 4.167, 12.429], [-0.247, 5.436, 12.422], [2.546, 6.461, 12.426], [-2.232, 6.421, 14.021], [-1.214, 3.455, 14.205], [-0.22, 0.553, 14.223], [0.654, 7.402, 14.216], [1.614, 4.467, 14.272], [-5.118, 5.392, 14.29], [-3.15, 9.275, 14.299], [-4.137, 2.483, 14.379], [-3.147, 4.487, 15.948], [-2.174, 1.531, 15.977], [0.683, 2.495, 15.984], [-6.097, 3.481, 16.023], [-1.241, 8.285, 15.994], [-0.316, 5.437, 15.901], [2.635, 6.404, 15.98], [-4.113, 7.334, 15.923], [-2.21, 6.377, 17.721], [-1.239, 3.493, 17.701], [1.656, 4.45, 17.669], [-5.096, 5.423, 17.711], [-4.127, 2.517, 17.705], [0.695, 7.337, 17.702], [-0.275, 0.579, 17.746], [-3.185, 9.272, 17.721], [-3.175, 4.44, 19.449], [-2.216, 1.544, 19.437], [0.705, 2.528, 19.445], [-6.062, 3.475, 19.437], [-1.228, 8.315, 19.428], [-0.257, 5.411, 19.441], [2.614, 6.366, 19.439], [-4.155, 7.351, 19.447], [-2.2, 6.383, 21.158], [-1.232, 3.487, 21.155], [1.662, 4.451, 21.208], [-5.112, 5.422, 21.168], [-4.142, 2.503, 21.185], [0.693, 7.342, 21.187], [-0.276, 0.575, 21.15], [-3.176, 9.276, 21.151], [-3.144, 4.467, 22.888], [-2.176, 1.549, 22.877], [0.658, 2.517, 22.948], [-6.116, 3.458, 22.872], [-1.263, 8.278, 22.934], [-0.299, 5.418, 22.966], [2.647, 6.384, 22.933], [-4.093, 7.37, 22.944]]}, "structure_relaxed_in_r2scan": {"lattice_angstrom": [[3.869, 7.738, 0.0], [-7.738, 3.869, 0.0], [-3.539, 0.961, 38.15]], "species": ["In", "In", "In", "In", "In", "In", "In", "In", "Rh", "Rh", "Rh", "Rh", "Rh", "Rh", "P", "Rh", "P", "Rh", "P", "P", "P", "Rh", "Al", "Al", "Rh", "Al", "Al", "Al", "P", "P", "P", "P", "P", "Al", "Al", "Al", "Al", "Al", "P", "P", "P", "P", "P", "Al", "Al", "Al", "Al", "Al", "P", "P", "P", "P", "P", "Al", "Al", "Al", "Al", "Al", "P", "P", "P", "P", "P", "Al", "Al", "Al", "Al", "Al", "P", "P", "P", "P", "P", "Al", "Al", "Al", "Al", "Al", "P", "P", "P", "P", "P", "Al", "Al", "Al", "Al", "Al", "P", "P", "P", "P", "P", "Al", "Al", "Al", "Al", "Al", "Al", "P", "P", "P", "Rh", "Rh", "Rh", "Rh", "Rh", "Rh", "Rh", "Rh", "In", "In", "In", "In", "In", "In", "In", "In", "Rh", "Rh", "Rh", "Rh", "Rh", "Rh", "Rh", "Rh", "In", "In", "In", "In", "In", "In", "In", "In", "Rh", "Rh", "Rh", "Rh", "Rh", "Rh", "Rh", "Rh", "In", "In", "In", "In", "In", "In", "In", "In", "Rh", "Rh", "Rh", "Rh", "Rh", "Rh", "Rh", "Rh"], "cartesian_positions_angstrom": [[-1.557, 4.454, -13.704], [-0.63, 1.541, -13.654], [-3.501, 10.264, -13.564], [-5.458, 6.432, -13.562], [0.39, 8.308, -13.486], [-2.512, 7.377, -13.58], [-4.4, 3.46, -13.429], [1.364, 5.411, -13.311], [-0.004, 3.336, -11.698], [-1.589, 9.394, -11.623], [-6.425, 4.522, -11.881], [2.622, 7.089, -11.315], [-2.539, 2.158, -11.334], [-5.313, 7.998, -10.892], [-1.804, 4.579, -11.027], [-2.741, 6.724, -11.013], [-4.761, 5.756, -10.872], [0.016, 6.025, -10.705], [-3.621, 9.431, -10.591], [-0.459, 1.406, -10.623], [-0.012, 8.264, -10.409], [-3.464, 4.335, -9.463], [-1.734, 9.597, -9.068], [1.756, 5.792, -9.046], [-7.693, 4.093, -8.713], [-2.215, 1.882, -8.834], [-6.094, 5.985, -8.933], [-1.597, 5.9, -8.815], [-5.478, 3.853, -7.851], [-1.949, 3.859, -7.51], [1.819, 7.646, -7.527], [1.921, 3.948, -7.509], [-1.948, 7.811, -7.505], [-0.051, 7.744, -6.114], [-3.865, 3.878, -6.125], [-3.883, 7.742, -6.159], [-0.041, 0.014, -6.204], [0.014, 3.872, -6.152], [0.0, 9.673, -4.788], [-3.869, 5.804, -4.788], [-3.869, 9.673, -4.788], [0.0, 1.935, -4.788], [0.0, 5.804, -4.788], [1.935, 5.804, -3.42], [-1.935, 1.935, -3.42], [-1.935, 5.804, -3.42], [-1.935, 9.673, -3.42], [-5.804, 5.804, -3.42], [1.935, 7.738, -2.052], [-1.935, 3.869, -2.052], [-1.935, 7.738, -2.052], [-5.804, 3.869, -2.052], [1.935, 3.869, -2.052], [-3.869, 7.738, -0.684], [0.0, 0.0, -0.684], [0.0, 3.869, -0.684], [0.0, 7.738, -0.684], [-3.869, 3.869, -0.684], [-3.869, 9.673, 0.684], [0.0, 1.935, 0.684], [0.0, 5.804, 0.684], [-3.869, 1.935, 0.684], [-3.869, 5.804, 0.684], [-1.935, 5.804, 2.052], [-1.935, 9.673, 2.052], [-5.804, 5.804, 2.052], [1.935, 5.804, 2.052], [-1.935, 1.935, 2.052], [-1.935, 7.738, 3.42], [-5.804, 3.869, 3.42], [1.935, 3.869, 3.42], [1.935, 7.738, 3.42], [-1.935, 3.869, 3.42], [0.0, 3.869, 4.788], [0.0, 7.738, 4.788], [-3.869, 3.869, 4.788], [-3.869, 7.738, 4.788], [0.0, 0.0, 4.788], [0.04, 5.814, 6.143], [-3.918, 1.931, 6.17], [-3.838, 5.812, 6.201], [-3.84, 9.662, 6.136], [-0.053, 1.932, 6.134], [-5.861, 5.778, 7.486], [1.993, 5.877, 7.507], [-1.989, 1.883, 7.531], [-1.839, 5.814, 7.572], [-1.972, 9.606, 7.603], [1.877, 3.919, 8.775], [-1.9, 3.835, 8.842], [-6.063, 3.871, 8.843], [1.974, 7.745, 8.969], [-1.681, 7.675, 9.027], [-3.987, 3.813, 9.865], [-3.821, 7.455, 9.848], [-0.115, 0.41, 10.59], [0.689, 7.34, 10.938], [1.459, 4.423, 11.055], [-1.151, 3.52, 11.079], [-3.502, 9.438, 11.18], [-4.784, 5.603, 11.324], [-4.029, 2.063, 11.433], [-1.636, 8.072, 11.498], [0.829, 2.222, 12.163], [-6.032, 3.198, 12.367], [-1.993, 1.522, 12.352], [-4.323, 7.54, 12.41], [-3.278, 4.193, 12.396], [-0.242, 5.444, 12.409], [2.584, 6.48, 12.428], [-2.21, 6.415, 14.045], [-1.223, 3.472, 14.198], [-0.215, 0.562, 14.219], [0.671, 7.394, 14.221], [1.626, 4.466, 14.249], [-5.092, 5.408, 14.264], [-3.142, 9.259, 14.283], [-4.118, 2.484, 14.344], [-3.15, 4.479, 15.966], [-2.161, 1.54, 15.951], [0.695, 2.509, 15.935], [-6.073, 3.486, 15.976], [-1.235, 8.295, 15.982], [-0.299, 5.426, 15.893], [2.645, 6.392, 15.953], [-4.116, 7.334, 15.95], [-2.192, 6.373, 17.705], [-1.219, 3.484, 17.69], [1.657, 4.448, 17.673], [-5.106, 5.421, 17.703], [-4.118, 2.514, 17.694], [0.712, 7.334, 17.691], [-0.263, 0.58, 17.714], [-3.174, 9.285, 17.708], [-3.164, 4.438, 19.428], [-2.2, 1.543, 19.411], [0.705, 2.52, 19.444], [-6.059, 3.478, 19.417], [-1.218, 8.315, 19.411], [-0.246, 5.407, 19.441], [2.628, 6.37, 19.435], [-4.147, 7.353, 19.421], [-2.19, 6.387, 21.123], [-1.224, 3.476, 21.132], [1.671, 4.441, 21.181], [-5.106, 5.423, 21.138], [-4.126, 2.498, 21.15], [0.704, 7.347, 21.157], [-0.27, 0.574, 21.128], [-3.163, 9.278, 21.125], [-3.142, 4.472, 22.83], [-2.169, 1.537, 22.87], [0.666, 2.491, 22.927], [-6.099, 3.459, 22.84], [-1.255, 8.286, 22.903], [-0.296, 5.432, 22.922], [2.656, 6.389, 22.887], [-4.07, 7.367, 22.913]]}}], "notes_on_the_results": {"notes": ["in all of its cells the two crystals have mixed, so the interface isn't abrupt: the barrier there is that of the mixed layer found, and not of the contact's own crystal and face, and the interface energy includes the heat of that reaction, as far as this thin cell and short search let it go", "the search could add or remove atoms at the chemical potentials given, as if from a reservoir, and the interface energy includes what that gained; had the two crystals been their only source, with pure elements left over, the same cells would give 1.48 J/m², or less if those elements reacted in turn"]}, "run_times": ["structure search with the learned potential PET-MAD, 6 runs (158 to 176 atoms): 597 to 892 s each on 16 vCPUs (AMD EPYC).", "r²SCAN relaxation in our DFT code, 2 runs (158 to 166 atoms): 228 to 665 s each on 16 vCPUs (AMD EPYC, Intel Xeon).", "r²SCAN single point in our DFT code (166 atoms): 472 s on 16 vCPUs (AMD EPYC).", "r²SCAN single point in our DFT code (158 atoms): 237 s on 16 vCPUs (AMD EPYC)."]}